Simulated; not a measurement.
{"formula": "CsK2AgI4", "space_group": "Cmcm", "property": "orbital make-up of the electronic states", "method": {"name": "r²SCAN+rVV10, with Löwdin's projections of the states", "program": "our DFT code", "known_error": "In our tests on 61 crystals, our DFT code and VASP agreed within 0.05 eV on a centre and 1 point on a share nine times in ten, but another choice of orbitals often changes a share by 10 to 60% of itself, and typically moves a centre by 0.1 eV, or by 0.3 for an early metal's d and 0.7 for a metal's p."}, "notes": ["Our DFT code projects the states on free atoms' orbitals, made orthogonal by Löwdin's method, and our own script averages over energy, so counts and shares are approximate.", "A shell's centre is the mean energy of the middle 80% of its filled states, over all its element's atoms, and its marks are the means around their 10% and 90% points. Its count includes its share of the bonds, so a formally empty shell has one too.", "Energies are from the valence-band top, and states are counted down to −12 eV, or −17 for Cs 5p, K 3p and I 5p. A shell may have gaps between its marks, so its centre is a mean and needn't be a level. Weight in a distant band can pull a mark far out, and the centre too.", "The shares of the highest filled and the lowest empty state are means over any states that are degenerate with them. Those within 0.3 eV can differ, since a flatter band nearby can outweigh that state.", "The empty d shell of Cs isn't projected on, so the other atoms' shares take in part of that weight.", "These states are calculated without spin–orbit coupling, which would split Cs 5p and I 5p.", "The remaining notes are on the crystal's structure and ground state.", "r²SCAN+rVV10 puts Cu's and Ag's filled d levels too high, so such a compound's gap is typically 1 to 2 eV too narrow, and can close.", "With spin–orbit coupling a gap in r²SCAN+rVV10 is usually too narrow, so it needn't be nearer the real one than the gap without."], "caution": "Some of these results are doubtful; see the notes after them.", "values": {"filled_shells": {"Cs 5p": {"electrons_per_atom": 6.0, "centre_eV": -7.48, "lower_mark_eV": -7.6, "upper_mark_eV": -7.4}, "K 3p": {"electrons_per_atom": 6.0, "centre_eV": -12.58, "lower_mark_eV": -12.7, "upper_mark_eV": -12.4}, "Ag 4d": {"electrons_per_atom": 10.0, "centre_eV": -2.51, "lower_mark_eV": -3.2, "upper_mark_eV": -0.7}, "I 5p": {"electrons_per_atom": 5.7, "centre_eV": -1.06, "lower_mark_eV": -2.8, "upper_mark_eV": -0.3}}, "shares_within_0.3_eV_of_the_valence_band_top_percent": {"I 5p": 82, "Ag 4d": 17, "the rest": 2}, "shares_within_0.3_eV_of_the_conduction_band_bottom_percent": {"I 5p": 12, "the rest": 88}, "shares_of_the_highest_filled_state_percent": {"I 5p": 82, "Ag 4d": 16, "the rest": 1}, "shares_of_the_lowest_empty_state_percent": {"I 5p": 8, "the rest": 91}}, "structure": {"cell": {"a": 4.879, "b": 16.592, "c": 17.07}, "sites": [["Cs", "4c", 0, 0.1105, 0.25], ["K", "8f", 0, 0.3681, 0.0558], ["Ag", "4c", 0, 0.8388, 0.25], ["I", "4a", 0, 0, 0], ["I", "4c", 0, 0.4313, 0.25], ["I", "8f", 0, 0.2682, 0.6203]], "relaxed_in": "r²SCAN+rVV10", "starting_structure": "a calculated one from the Alexandria database"}, "ground_state": {"method": "r²SCAN+rVV10", "program": "our DFT code", "energy_above_hull_meV_per_atom": 15, "magnetic_order": "none"}, "notes_on_the_results": {"notes": ["The highest energy at which Cs 5p holds most of the states is −7.39 eV, and the next band begins 4.05 eV above that. The highest energy at which K 3p holds most of the states is −12.49 eV, and the next band begins 0.60 eV above that.", "The rest of the states lies in shells that aren't named, such as most elements' outer s, or in no orbital, as between the atoms. At the conduction-band bottom it is so large that the named shells are a poor description. Most metals' empty p shells aren't projected on, so their neighbours' counts and shares take in part of that weight."]}, "run_times": {"this_property": ["Our DFT code, r²SCAN+rVV10 single point with density of states (16 atoms, 108 k-points, 576-point k-mesh for the density of states): 2.0 min on 16 vCPUs (Intel Xeon)."]}}